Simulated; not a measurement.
{"formula": "CsTl3Br8", "space_group": "P-3m1", "property": "Bader charges", "method": {"name": "r²SCAN+rVV10, with Bader's analysis of the density", "program": "our DFT code", "known_error": "In our tests on over 100 crystals, our DFT code's and VASP's mean charges of an element differed by 0.01 e in the median, and by about 0.3 e at most, in perchlorates, where our DFT code's match a calculation with all the electrons."}, "notes": ["Sites are numbered by element in the order of the structure's list, and are given only where an element's atoms differ by 0.05 e or more.", "A Bader charge is not an oxidation state: in a salt it's usually smaller, and in an alloy it also counts how the atoms share the space.", "Our own script averages the atoms' charges, and gives any maximum of the density on a bond between two like atoms of a non-metal or metalloid to those atoms.", "The values leave out spin–orbit coupling.", "The remaining notes are on the crystal's structure and ground state.", "The gap of a halide in r²SCAN+rVV10 is typically 25 to 35% too narrow, by our tests."], "structure": {"cell": {"a": 7.957, "c": 10.608}, "sites": [["Cs", "1a", 0, 0, 0], ["Tl", "1b", 0, 0, 0.5], ["Tl", "2d", "1/3", "2/3", 0.1851], ["Br", "2d", "1/3", "2/3", 0.9433], ["Br", "6i", 0.1582, 0.8418, 0.2757]], "relaxed_in": "r²SCAN+rVV10", "starting_structure": "a calculated one from the Alexandria database"}, "values": {"mean_charges_e": {"Cs": 0.88, "Tl": 0.98, "Br": -0.48}, "charges_of_unlike_sites_e": {"Tl1": 0.76, "Tl2": 1.09}, "mean_basin_volumes_Å3": {"Cs": 42.4, "Tl": 27.3, "Br": 43.6}}, "ground_state": {"method": "r²SCAN+rVV10", "program": "our DFT code", "energy_above_hull_meV_per_atom": 91, "magnetic_order": "none"}, "notes_on_the_results": {"notes": ["The basins leave out 19% of the cell, where the density is under 0.001 electrons per bohr³."]}, "run_times": {"this_property": ["Our DFT code, r²SCAN+rVV10 single point with Bader charges (12 atoms, 100 k-points): 39 s on 4 vCPUs (Intel Xeon)."]}}